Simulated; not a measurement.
{"formula": "TaMn2", "space_group": "P6_3/mmc", "property": "relaxed structure and ground state", "method": {"name": "OFR2", "program": "VASP 6.6.1", "in_general": "The crystal is relaxed with density functional theory in VASP, a plane-wave PAW code, using OFR2, a meta-GGA functional that takes the density's Laplacian in place of the orbitals' kinetic energy, with spin. DFT starts from a learned potential's guess (PET-MAD or PET-OMat) where that lies near the starting structure, and from the starting structure too where the guess goes far. A few collinear magnetic orders are tried wherever a moment survives, and the relaxation keeps the starting symmetry unless such an order lowers it. All this is at 0 K, for perfectly ordered crystals, without zero-point energy, spin–orbit coupling, a Hubbard U or long-range dispersion forces. VASP gives the energies, forces and stresses, and our own optimiser moves the atoms and the cell, with the stress corrected for the finite cutoff. In our tests 14 of 17 magnets with up to four atoms gave a result, for 4 to 38 core-hours each, and most larger ones hadn't after three hours on 16 CPUs. Its stress missed its energy's slope by enough to move the volumes of elemental H, Mn and Fe by 4 to 5%, and its forces on Zr were noisy by up to 0.08 eV/Å. Two elements that it doesn't take here converged in it to energies that seem too low by over 0.1 eV per atom, and a compound could do the same.", "caveats": ["In our tests this functional took one or more elements, which it isn't run on, to energies that seem too low by over 0.1 eV per atom. A compound could do the same."]}, "caution": "Some of these results are doubtful; see the notes after them.", "values": {"volume_Å3_per_atom": 12.95, "density_g_per_cm3": 12.43, "formation_energy_eV_per_atom": -0.249, "band_gap_eV": 0.0, "magnetic_order": "antiferromagnetic", "net_spin_moment_μB_per_formula_unit": 0.0, "largest_atomic_spin_moment_μB": 1.19}, "structure": {"cell": {"a": 4.774, "c": 7.873}, "sites": [["Ta", "4f", "1/3", "2/3", 0.0646], ["Mn", "2a", 0, 0, 0], ["Mn", "6h", 0.8288, 0.6576, 0.25]], "relaxed_in": "OFR2", "starting_structure": "a calculated one from the Materials Project", "before_relaxation": {"space_group": "P6_3/mmc", "cell": {"a": 4.952, "c": 7.869}, "sites": [["Ta", "4f", "1/3", "2/3", 0.0603], ["Mn", "2a", 0, 0, 0], ["Mn", "6h", 0.8301, 0.6602, 0.25]]}}, "notes_on_the_results": {"notes": ["Relaxed TaMn₂: space group P6_3/mmc, 12 atoms in the primitive cell, 12.95 Å³ per atom, 12.43 g/cm³", "Neighbours: Ta has 12 Mn (9 at 2.80 and 3 at 2.82 Å) and 4 Ta (1 at 2.92 and 3 at 2.94 Å). Mn1 has 6 Mn at 2.42 Å and 6 Ta at 2.80 Å [icosahedron]. Mn2 has 6 Mn (2 at 2.32, 2 at 2.42 and 2 at 2.45 Å) and 6 Ta (4 at 2.80 and 2 at 2.82 Å) [icosahedron].", "Formation energy: −0.249 eV per atom, from bcc Ta (space group Im-3m) and antiferromagnetic γ-Mn (space group I4/mmm, not its usual form).", "Magnetism: antiferromagnetic, with no net moment. Spins are opposed in 2/3 of the Mn2–Mn2 pairs at 2.32 Å and in none of the Mn1–Mn2 pairs at 2.42 Å. The moments within atomic spheres, whose radii are about 0.4 of each atom's shortest bond and so grow with it, are Ta ±0.05; Mn1 ±1.19; Mn2 ±1.17 and ±1.02 μB.", "This is the lowest state found from 30 collinear starts (one more did not converge). On the structure relaxed from parallel spins, rougher runs with fewer k-points give the states these energies in meV per Mn, by the share of pairs that are opposed: this order (2/3 of Mn2–Mn2 at 2.33 Å, none of Mn1–Mn2 at 2.41 Å and none of Mn1–Mn1 at 3.91 Å), −16.2; none of Mn2–Mn2 at 2.33 Å, half of Mn1–Mn2 at 2.41 Å and none of Mn1–Mn1 at 3.91 Å, −2.7; parallel (0.9 μB on Mn), 0. With each relaxed and with the full k-points, this state lies 21 meV per Mn below parallel spins. The list leaves out further states, from +3.2 up.", "By our own fit to the orders' energies, the couplings compete. So a non-collinear order, which this search leaves out, may be lower.", "This order strains the crystal by up to 0.5% and shifts atoms by up to 0.02 Å, which is averaged out in the structure above.", "Band gap (OFR2): none, so it is a metal. The density of states at the Fermi level, averaged over about 0.1 eV, is 0.94 per eV per atom."], "on_the_method": {"caveats": ["By our own fit to the orders' energies, the couplings compete. So a non-collinear order, which this search leaves out, may be lower."]}}, "run_times": {"this_calculation": ["VASP, OFR2 single point, 9 runs (12 atoms, light settings): from 7.3 min (196 k-points) to 69 min (196 k-points, spin-polarised) on 4 vCPUs, summing to 4.6 h.", "VASP, OFR2 single point, 29 runs (spin-polarised): from 9.2 min (12 atoms, 196 k-points, light settings) to 4.9 h (24 atoms, 160 k-points) on 16 vCPUs, summing to 26 h.", "VASP, OFR2 single point (24 atoms, 250 k-points, spin-polarised): 4.7 h on 32 vCPUs (AMD EPYC).", "The learned potential PET-OMat, finite-difference Hessian to precondition DFT's relaxation, 10 runs: from 9 s (12 atoms) to 15 s (24 atoms) on 4 vCPUs, summing to 2.0 min.", "VASP, OFR2 relaxation, with its SCF unconverged, 3 runs (12 atoms, spin-polarised): from 65 min (144 k-points) to 88 min (196 k-points) on 16 vCPUs (AMD EPYC), summing to 3.8 h.", "VASP, OFR2 relaxation, with its SCF unconverged, 4 runs (24 atoms, spin-polarised): from 2.2 h to 4.9 h (both of those: 60 k-points) on 32 vCPUs, summing to 13 h.", "VASP, check of an input that wasn't run, unfinished, 4 runs: 1 to 2 s each on 16 vCPUs, summing to 7 s.", "VASP, check of an input that wasn't run, unfinished, 4 runs: 1 to 2 s each on 32 vCPUs, summing to 7 s.", "VASP, OFR2 relaxation, 4 runs (12 atoms, spin-polarised): from 32 min (405 k-points, 3 steps) to 2.1 h (196 k-points, 4 steps) on 16 vCPUs (AMD EPYC), summing to 4.5 h.", "VASP, OFR2 relaxation, 4 runs (24 atoms, spin-polarised): from 4.1 h (72 k-points, 6 steps) to 8.5 h (160 k-points, 6 steps) on 32 vCPUs, summing to 21 h.", "VASP, OFR2 single point, with its SCF unconverged, 4 runs (spin-polarised): from 82 min (12 atoms, 196 k-points, light settings) to 5.9 h (24 atoms, 144 k-points) on 16 vCPUs, summing to 14 h.", "VASP, OFR2 single point, with its SCF unconverged (24 atoms, 250 k-points, spin-polarised): 5.0 h on 32 vCPUs (AMD EPYC).", "VASP, OFR2 single point with band energies (24 atoms, 250 k-points, bands at 102 k-points, spin-polarised): 89 min on 32 vCPUs (Intel Xeon).", "Together these used 2251 vCPU-hours."]}}